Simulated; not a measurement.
{"material": "amorphous SiO₂/largely crystalline HfO₂ with an oxide layer of 50% Ga and 50% Ta", "family": "dipole layers between amorphous silica and largely crystalline hafnia", "design": {"dopant": "Ta", "codopant": "Ga", "share": 50}, "added_cations_1e14_per_cm2": {"Ga": 3.63, "Ta": 3.63}, "method": "Learned potentials made this structure. NEP89 quenched the two films, and PET-MAD relaxed them, and then, with every mass set to 25 u, melted the middle of the stack at 5000 K, held it at 3200 K for 4.5 ps, cooled it to 1400 K in 9 ps and then to 100 K, and relaxed it. r²SCAN at 500 eV (PAW, Γ point, dipole correction) then relaxed it for up to 12 steps, towards 0.12 eV/Å. Atoms tagged 0 stayed where the potentials put them, and those tagged 2 moved as one body. The undoped stacks' and crystalline oxides' values were calculated beforehand in the DFT code, with the same PAW files. A threshold shift is the vacuum step of a blank, which is the same stack with a layer of HfO₂, less this stack's.", "check_against_measurements": "This method missed its check: for six elements, differences between mean shifts were 0.32 V off, where 0.25 was allowed and predicting no change gives 0.44. That supports a large change's direction, and not its size. The other quantities are unchecked. No measured shift was compared for Ga.", "limits": "There is no silicon channel, gate metal or fixed charge, and the layer was put at the interface by hand. The potentials have no explicit long-range electrostatics. PET-MAD's energies favour large dipoles more than r²SCAN's do, so it probably exaggerates differences between layers. The slab's free faces can set its gap. The melt's height is fixed by an assumed volume for each oxide, which the added thickness mostly repeats.", "note": "This is one small glass. Its step scatters from glass to glass by 0.6 to 1.2 V, depending on the layer, so only the mean of many is a prediction. A state's shares are as the DFT code divides it among the atoms, and another division would give other shares.", "zero_of_the_shifts": "The blank only adds HfO₂ to HfO₂, which should shift nothing, yet its vacuum step lies 0.26 ± 0.05 V from that of the stack with no layer, for an unknown cause. So the zero of these shifts is unsure by about that much, and those from the blank were mostly more negative than the measured ones.", "threshold_shift_of_all_cells_V": {"mean": 0.022, "standard_error": 0.058, "cells": 127, "mean_from_the_stack_with_no_layer": 0.29}, "r2SCAN": {"vacuum_step_hafnia_less_silica_eV": -1.651, "slab_gap_eV": 4.213, "highest_filled_state_shares": {"Si": 0.0, "O": 0.95, "Hf": 0.01, "Ta": 0.02, "Ga": 0.01}, "lowest_empty_state_shares": {"Si": 0.01, "O": 0.34, "Hf": 0.04, "Ta": 0.59, "Ga": 0.01}, "threshold_shift_V": -0.181, "largest_force_left_eV_per_angstrom": 0.092, "dopants": {"Ga": {"effective_coordination_number": 4.23, "oxygen_bond_angstrom": 1.889, "share_of_its_oxygens_on_Si": 0.19, "share_of_its_oxygens_on_Hf": 0.62}, "Ta": {"effective_coordination_number": 5.02, "oxygen_bond_angstrom": 1.933, "share_of_its_oxygens_on_Si": 0.35, "share_of_its_oxygens_on_Hf": 0.4}}, "Si_O_Si_bridges": 43, "oxygens_on_one_Si": 10, "O_O_bonds": 0}, "structure_from_the_learned_potentials": {"cell_angstrom": [10.5, 10.5, 29.0], "elements": "Si O O O O Si O Si O O O O O O O O Si O O O O Si Si O Si Si Si Si O O O O O O O O O Si O O O Si Si O O O Si O Si Si Si Si O O Si O O O O O O O Si Si O O Si Si O Si O O Hf O O O Hf O O Hf O Hf Hf Hf O O O Hf Hf Hf O O O O O O O O O O O Hf O Hf Hf O O O Hf Hf O Hf O Hf O O O O O Hf Hf O O O O O Hf O O O O Hf Hf O Hf O O O O O O O Hf Hf O O Ta O O O Ga Ga Ga O Ta O O O O O Ta Ta Ga O O O O O", "tags": "111110011001101000000000011101110111111111001001100110110110101100000001212111111121211212121212122122221121111111212222212221112212211122221222111111111111111111111111", "positions_angstrom": [[2.499, 9.627, 10.9], [6.069, 3.952, 11.279], [8.156, 2.324, 13.788], [2.144, 8.051, 10.706], [3.912, 10.237, 10.331], [8.188, 0.898, 6.742], [1.486, 5.811, 5.093], [6.958, 1.312, 13.282], [0.141, 6.386, 11.675], [5.612, 6.841, 7.09], [10.018, 4.666, 8.352], [8.173, 3.136, 9.914], [9.143, 5.264, 13.537], [2.063, 1.444, 7.713], [8.697, 9.338, 10.375], [3.98, 1.221, 5.764], [5.26, 0.381, 6.335], [0.76, 6.857, 7.408], [5.217, 0.581, 7.936], [10.128, 4.132, 5.846], [8.543, 2.496, 7.069], [6.962, 6.324, 7.888], [1.515, 7.2, 6.002], [6.756, 0.891, 5.93], [4.861, 9.972, 9.044], [1.648, 6.557, 11.088], [9.629, 2.508, 10.418], [8.868, 2.255, 15.256], [9.312, 0.175, 5.768], [9.604, 1.188, 11.37], [8.242, 5.467, 11.148], [2.61, 6.051, 12.298], [3.102, 7.544, 6.216], [2.462, 9.856, 12.514], [8.759, 6.233, 20.26], [4.816, 3.144, 15.943], [6.248, 9.411, 9.642], [0.968, 4.132, 15.496], [1.421, 10.442, 10.005], [10.464, 1.886, 9.133], [6.593, 5.375, 9.17], [5.515, 3.734, 12.783], [1.259, 4.335, 5.807], [4.125, 8.691, 8.351], [1.635, 5.716, 9.678], [7.865, 5.227, 7.023], [2.407, 1.551, 6.083], [9.038, 9.64, 13.027], [9.616, 5.165, 11.956], [0.943, 5.465, 8.23], [9.067, 4.085, 7.102], [7.731, 9.175, 9.07], [5.63, 2.178, 13.184], [0.387, 9.993, 7.632], [8.675, 10.387, 11.624], [10.118, 3.248, 15.399], [1.448, 0.438, 5.387], [7.218, 0.591, 11.853], [2.006, 3.168, 16.411], [7.754, 7.709, 8.321], [10.206, 3.736, 11.37], [8.077, 10.421, 8.087], [7.27, 4.46, 10.336], [2.886, 4.971, 13.483], [0.643, 8.482, 5.45], [5.111, 9.277, 6.011], [0.287, 9.986, 6.009], [4.492, 8.036, 6.894], [2.027, 2.975, 5.349], [0.948, 0.635, 8.634], [1.867, 4.512, 7.31], [1.528, 4.227, 13.958], [8.429, 9.725, 22.368], [8.809, 4.407, 18.508], [4.548, 9.718, 23.854], [5.882, 6.288, 15.842], [10.075, 0.944, 19.768], [6.482, 0.92, 18.326], [1.0, 1.103, 18.168], [5.205, 8.104, 16.48], [6.072, 6.175, 20.004], [4.901, 7.976, 19.778], [0.594, 0.963, 23.465], [2.301, 9.865, 18.367], [7.314, 0.976, 22.085], [3.778, 4.144, 18.156], [0.797, 6.404, 20.088], [5.845, 0.971, 23.479], [7.665, 6.15, 18.488], [3.186, 6.209, 22.374], [3.448, 9.82, 20.18], [1.739, 9.711, 23.893], [3.486, 6.308, 20.106], [4.548, 6.212, 23.856], [3.414, 2.654, 20.239], [1.74, 6.208, 23.893], [3.087, 0.91, 14.741], [6.993, 6.224, 23.907], [1.743, 2.709, 23.892], [1.322, 4.664, 18.523], [4.598, 4.468, 21.891], [0.596, 7.961, 23.47], [4.594, 0.966, 21.893], [0.595, 4.461, 23.469], [2.149, 2.827, 18.624], [6.236, 4.593, 17.964], [4.551, 2.72, 23.848], [9.788, 8.754, 15.906], [7.412, 2.81, 18.381], [10.15, 8.004, 19.811], [3.783, 6.507, 17.369], [4.926, 0.968, 19.715], [3.566, 1.202, 17.97], [10.264, 4.624, 19.853], [9.841, 0.975, 21.881], [5.93, 2.797, 19.894], [9.845, 7.97, 21.886], [4.598, 7.96, 21.896], [9.798, 9.724, 23.839], [5.845, 4.471, 23.481], [8.431, 6.224, 22.374], [6.309, 7.801, 18.262], [7.316, 7.972, 22.088], [6.994, 2.722, 23.901], [6.991, 9.722, 23.898], [8.719, 9.717, 20.255], [4.914, 4.526, 19.778], [9.143, 0.283, 18.0], [2.067, 0.961, 22.077], [9.799, 6.219, 23.847], [8.573, 2.35, 20.047], [8.429, 2.725, 22.37], [3.184, 9.712, 22.376], [0.803, 9.676, 19.788], [7.492, 9.606, 18.5], [8.832, 7.891, 18.318], [9.843, 4.473, 21.885], [2.072, 7.959, 22.084], [7.316, 4.478, 22.09], [2.068, 4.46, 22.079], [0.645, 2.747, 20.035], [9.802, 2.721, 23.841], [5.847, 7.968, 23.483], [3.184, 2.712, 22.371], [6.351, 4.694, 13.815], [1.31, 7.829, 17.931], [7.68, 5.831, 14.649], [4.262, 8.858, 14.896], [1.592, 8.047, 14.644], [6.89, 0.13, 14.373], [10.445, 0.005, 16.677], [2.231, 6.292, 18.657], [3.48, 1.944, 16.107], [4.08, 8.922, 17.966], [8.27, 9.354, 14.796], [7.873, 2.54, 16.466], [3.937, 3.97, 12.798], [0.726, 5.613, 16.09], [9.428, 0.692, 15.303], [6.018, 9.665, 20.021], [4.595, 4.938, 16.458], [2.637, 9.597, 14.406], [0.707, 7.444, 16.114], [7.024, 9.177, 16.383], [7.638, 7.648, 14.186], [8.289, 5.832, 16.354], [1.707, 9.987, 16.344], [3.554, 5.432, 14.902]]}, "structure_after_r2SCAN": {"cell_angstrom": [10.5, 10.5, 29.0], "elements": "Si O O O O Si O Si O O O O O O O O Si O O O O Si Si O Si Si Si Si O O O O O O O O O Si O O O Si Si O O O Si O Si Si Si Si O O Si O O O O O O O Si Si O O Si Si O Si O O Hf O O O Hf O O Hf O Hf Hf Hf O O O Hf Hf Hf O O O O O O O O O O O Hf O Hf Hf O O O Hf Hf O Hf O Hf O O O O O Hf Hf O O O O O Hf O O O O Hf Hf O Hf O O O O O O O Hf Hf O O Ta O O O Ga Ga Ga O Ta O O O O O Ta Ta Ga O O O O O", "tags": "111110011001101000000000011101110111111111001001100110110110101100000001212111111121211212121212122122221121111111212222212221112212211122221222111111111111111111111111", "positions_angstrom": [[2.484, 9.603, 10.83], [6.059, 3.883, 11.164], [8.095, 2.262, 13.577], [2.141, 8.037, 10.59], [3.903, 10.233, 10.321], [8.188, 0.898, 6.742], [1.486, 5.811, 5.093], [6.902, 1.236, 13.095], [0.134, 6.393, 11.606], [5.612, 6.841, 7.09], [10.018, 4.666, 8.352], [8.18, 3.117, 9.849], [9.148, 5.212, 13.439], [2.063, 1.444, 7.713], [8.756, 9.297, 10.294], [3.98, 1.221, 5.764], [5.26, 0.381, 6.335], [0.76, 6.857, 7.408], [5.217, 0.581, 7.936], [10.128, 4.132, 5.846], [8.543, 2.496, 7.069], [6.962, 6.324, 7.888], [1.515, 7.2, 6.002], [6.756, 0.891, 5.93], [4.861, 9.972, 9.044], [1.643, 6.564, 11.022], [9.634, 2.504, 10.362], [8.805, 2.184, 15.039], [9.312, 0.175, 5.768], [9.613, 1.184, 11.314], [8.238, 5.442, 11.076], [2.623, 6.058, 12.205], [3.102, 7.544, 6.216], [2.366, 9.809, 12.425], [8.675, 6.132, 20.016], [4.777, 3.06, 15.726], [6.248, 9.399, 9.63], [0.917, 4.035, 15.274], [1.4, 10.451, 9.998], [10.463, 1.89, 9.084], [6.572, 5.368, 9.143], [5.467, 3.644, 12.64], [1.259, 4.335, 5.807], [4.125, 8.691, 8.351], [1.654, 5.678, 9.657], [7.865, 5.227, 7.023], [2.407, 1.551, 6.083], [9.044, 9.583, 12.891], [9.624, 5.154, 11.865], [0.943, 5.465, 8.23], [9.067, 4.085, 7.102], [7.728, 9.169, 9.045], [5.558, 2.078, 13.004], [0.387, 9.993, 7.632], [8.7, 10.367, 11.512], [10.069, 3.154, 15.179], [1.448, 0.438, 5.387], [7.22, 0.537, 11.671], [1.949, 3.052, 16.171], [7.754, 7.709, 8.321], [10.225, 3.734, 11.289], [8.077, 10.421, 8.087], [7.269, 4.429, 10.27], [2.858, 4.909, 13.318], [0.643, 8.482, 5.45], [5.111, 9.277, 6.011], [0.287, 9.986, 6.009], [4.492, 8.036, 6.894], [2.027, 2.975, 5.349], [0.948, 0.635, 8.634], [1.867, 4.512, 7.31], [1.491, 4.152, 13.744], [8.324, 9.616, 22.118], [8.721, 4.3, 18.283], [4.443, 9.609, 23.605], [5.845, 6.209, 15.653], [9.984, 0.84, 19.532], [6.385, 0.827, 18.091], [0.911, 0.991, 17.925], [5.153, 8.011, 16.259], [5.977, 6.074, 19.777], [4.804, 7.872, 19.534], [0.489, 0.854, 23.215], [2.221, 9.745, 18.137], [7.209, 0.867, 21.835], [3.703, 4.02, 17.924], [0.707, 6.296, 19.837], [5.741, 0.862, 23.229], [7.588, 6.063, 18.26], [3.081, 6.1, 22.124], [3.348, 9.711, 19.935], [1.634, 9.602, 23.643], [3.384, 6.201, 19.872], [4.444, 6.103, 23.606], [3.318, 2.545, 19.998], [1.636, 6.099, 23.643], [3.162, 0.775, 14.568], [6.889, 6.115, 23.657], [1.639, 2.6, 23.642], [1.244, 4.552, 18.284], [4.494, 4.359, 21.641], [0.492, 7.852, 23.22], [4.49, 0.857, 21.643], [0.491, 4.352, 23.219], [2.062, 2.718, 18.382], [6.163, 4.5, 17.74], [4.446, 2.611, 23.598], [9.73, 8.68, 15.718], [7.326, 2.709, 18.15], [10.068, 7.9, 19.577], [3.742, 6.398, 17.184], [4.839, 0.874, 19.477], [3.487, 1.1, 17.745], [10.182, 4.516, 19.613], [9.736, 0.866, 21.632], [5.843, 2.7, 19.658], [9.741, 7.86, 21.636], [4.494, 7.851, 21.646], [9.694, 9.615, 23.59], [5.74, 4.362, 23.231], [8.327, 6.115, 22.124], [6.234, 7.709, 18.051], [7.212, 7.863, 21.838], [6.889, 2.613, 23.651], [6.886, 9.613, 23.648], [8.627, 9.616, 20.015], [4.827, 4.429, 19.55], [9.039, 0.215, 17.773], [1.963, 0.852, 21.827], [9.695, 6.11, 23.597], [8.48, 2.243, 19.814], [8.325, 2.616, 22.12], [3.08, 9.603, 22.126], [0.711, 9.574, 19.548], [7.398, 9.517, 18.281], [8.752, 7.799, 18.089], [9.738, 4.364, 21.635], [1.967, 7.85, 21.834], [7.211, 4.368, 21.84], [1.963, 4.351, 21.829], [0.553, 2.639, 19.784], [9.697, 2.612, 23.592], [5.742, 7.859, 23.233], [3.079, 2.603, 22.121], [6.309, 4.585, 13.681], [1.253, 7.735, 17.695], [7.63, 5.761, 14.475], [4.231, 8.702, 14.651], [1.554, 7.922, 14.462], [6.839, 0.044, 14.172], [10.375, -0.059, 16.469], [2.155, 6.176, 18.402], [3.455, 1.856, 15.909], [4.001, 8.827, 17.72], [8.211, 9.273, 14.608], [7.791, 2.489, 16.23], [3.894, 3.91, 12.614], [0.684, 5.509, 15.883], [9.347, 0.622, 15.112], [5.916, 9.565, 19.788], [4.568, 4.843, 16.267], [2.598, 9.489, 14.275], [0.615, 7.336, 15.892], [6.948, 9.096, 16.183], [7.581, 7.569, 13.98], [8.252, 5.782, 16.17], [1.639, 9.915, 16.106], [3.512, 5.352, 14.736]]}, "run_times": ["melt and quench of 2 cells with the learned potential PET-MAD, 64 runs (168 atoms): 1,980 to 5,431 s each on 4 vCPUs (AMD EPYC, Intel Xeon).", "r²SCAN relaxation, 128 runs (168 atoms): 87 to 1,129 s each on 16 vCPUs (AMD EPYC, Intel Xeon).", "HSE06 single point, 4 runs (168 atoms): 411 to 964 s each on 16 vCPUs (AMD EPYC, Intel Xeon)."]}